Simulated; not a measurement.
{"formula": "RbOs2O6", "space_group": "Fd-3m", "property": "sound speeds, the Debye temperature, and rough estimates of the thermal conductivity", "method": {"name": "Christoffel's equation for sound, starting from the crystal as relaxed in MS2", "program": "VASP 6.6.1", "run_in": "MS2", "by_quantity": ["Debye temperature, longitudinal speed of sound, transverse speed of sound: MS2, from the elastic constants"], "in_general": "The elastic constants, from strained cells in the ground state's own method, give the speeds and the Debye temperature. Cahill's model gives the conductivity of a glass, and Slack's formula a rough one for the crystal, with no scattering calculated and the anharmonicity guessed from Poisson's ratio. In our test on 51 measured crystals, with r²SCAN's elastic constants, Slack's was typically off by a factor of 2.6, either way. The ground state's own program gives the stresses. Our own scripts fit the elastic constants to them, and apply the published formulas."}, "values": {"longitudinal_sound_speed_of_a_polycrystal_in_km/s": 6.01, "shear_sound_speed_of_a_polycrystal_in_km/s": 3.49, "Debye_mean_of_the_sound_speeds_in_km/s": 3.86, "highest_sound_speed_in_any_direction_in_km/s": 6.2, "lowest_sound_speed_in_any_direction_in_km/s": 3.15, "acoustic_impedance_of_a_polycrystal_in_MRayl": 43.4, "Debye_temperature_from_the_elastic_constants_in_K": 473, "least_lattice_thermal_conductivity_at_300_K_by_Cahill's_model_in_W/(m_K)": 1.05, "lattice_thermal_conductivity_at_300_K_by_Slack's_formula_in_W/(m_K)": null}, "structure": {"origin_choice": 2, "cell": {"a": 10.113}, "sites": [["Rb", "8a", 0.125, 0.125, 0.125], ["Os", "16d", 0.5, 0.5, 0.5], ["O", "48f", 0.4348, 0.125, 0.125]], "relaxed_in": "MS2", "starting_structure": "a measured one from the Crystallography Open Database"}, "notes_on_the_results": {"notes": ["Sound, from the elastic constants by VASP's MS2: in a polycrystal 6.01 km/s lengthwise and 3.49 in shear, from a bulk modulus of 144 GPa, a shear modulus of 87.7 GPa and a density of 7.22 g/cm³. Its acoustic impedance is 43.4 MRayl.", "The three waves' speeds in km/s are 5.76, 3.73 and 3.73 along a. Over all directions they range from 3.15 to 6.20.", "Debye temperature: 473 K, from a mean speed of 3.86 km/s, which is over the single crystal's directions and weights the slowest waves most.", "Cahill's model gives 1.05 W/(m K) at 300 K for the conductivity that its lattice would have as a glass, which is roughly the least that it could have.", "In MS2 it is a metal, whose electrons carry and scatter heat, so Slack's estimate is left out."]}, "run_times": {"this_calculation": ["The learned potential PET-OMat, finite-difference Hessian to precondition DFT's relaxation, 2 runs (18 atoms): 17 to 18 s each on 4 vCPUs (AMD EPYC).", "VASP, MS2 relaxation in a fixed cell for the elastic constants, 2 runs (18 atoms, 8×8×8 k-mesh): 17 min (4 steps) and 31 min (5 steps) on 32 vCPUs (AMD EPYC).", "Together these used 26 vCPU-hours."]}}